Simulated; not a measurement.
{"formula": "CdFe2I6Cl2", "space_group": "P-3", "property": "refractive index and optical absorption", "method": {"name": "r²SCAN+U+rVV10 by independent particles, moved to HSE06's gap, without excitons, local fields, phonons or spin–orbit coupling", "program": "dft", "known_error": "We have no test on magnets, and in our tests on 54 other crystals with direct gaps over 1.2 eV, it missed the refractive index measured below the gap by 3% on average."}, "notes": ["In a magnet one shift for all transitions is crude, and those within an ion's own shell, which colour many such crystals, are missing. Its magnetic order, with its orbitals, has less symmetry than the given structure, and so adds to any difference between polarisations. Domains, or warmth, would average that part out. Local fields would lower the index and the absorption most for light polarised perpendicular to its layers. In our tests on four layered semiconductors, that index less the one within the layers was 0.2 to 0.6 too high, so a large birefringence may be half the real one, and a small one many times too small or of the wrong sign. If p, d or f levels of I form a band edge, spin–orbit coupling mixes them, which can brighten a weak or forbidden transition, though not one that parity forbids, and can shrink the spread between polarisations.", "The onsets share the error of HSE06's gap. In our tests on 44 magnetic insulators of 3d metals, HSE06 missed the measured gap, mostly an edge of absorption, by 0.7 eV on average, and was usually too wide.", "The remaining notes are on the crystal's structure and ground state.", "In our tests on five chlorides and bromides, the gap in r²SCAN with a U was up to 1.5 eV too narrow.", "With spin–orbit coupling a gap in r²SCAN+U+rVV10 is usually too narrow, so it needn't be nearer the real one than the gap without.", "r²SCAN+U+rVV10 can choose the wrong magnetic order, or give one to a crystal that really has none."], "caution": "Some of these results are doubtful; see the notes after them.", "structure": {"cell": {"a": 7.193, "c": 9.598}, "sites": [["Cd", "1a", 0, 0, 0], ["Fe", "2d", "1/3", "2/3", 0.271], ["I", "6g", 0.0102, 0.3394, 0.8157], ["Cl", "2d", "1/3", "2/3", 0.4949]], "relaxed_in": "r²SCAN+U+rVV10 (U = 2.5 eV on Fe)", "starting_structure": "a calculated one from the Alexandria database"}, "values": {"refractive_index_at_long_wavelengths": 2.16, "electronic_permittivity": 4.68, "refractive_index_at_589_nm": 2.53, "refractive_index_at_589_nm_by_polarisation": {"across c": 2.63, "along c": 2.33}, "birefringence_at_long_wavelengths": 0.13, "birefringence_at_589_nm": 0.308, "abbe_number": null, "onset_of_direct_absorption_at_1_per_μm_eV": 2.28, "onset_above_band_gap_eV": 0.19, "onset_of_direct_absorption_at_10_per_μm_eV": 2.4, "direct_absorption_at_589_nm_per_μm": 0, "efficiency_of_an_ideal_solar_cell_0.5_μm_thick_by_direct_absorption_percent": 15.5}, "ground_state": {"method": "r²SCAN+U+rVV10", "program": "dft", "energy_above_hull_meV_per_atom": 158, "magnetic_order": "antiferromagnetic"}, "notes_on_the_results": {"notes": ["Every transition is moved up by 0.65 eV, which makes the least direct gap 2.23 eV, as in HSE06. The band gap in HSE06 is 2.09 eV, and without phonons nothing is absorbed between the two.", "The transition across r²SCAN+U+rVV10's least direct gap is weak: its Kane energy 2|p|²/m is 0.09 eV, as a mean over polarisations (0.14 across c and 0.00 along c). That is summed over the 2 transitions within about 0.03 eV of the lowest. The first transition at that point whose mean Kane energy is 1 eV or more lies 2.54 eV higher.", "Some polarisation reaches 1 per μm at 2.25 eV, and at 2.33 eV all of them do, a spread of 0.08 eV. By axis, it is first reached at 2.27 eV across c and 2.32 eV along c.", "Up to 9 eV, the mean ε₂, smoothed by 0.1 eV, has peaks of 5.0 at 2.9 eV and 2.4 at 4.3 eV.", "The mean index rises by 0.0436 from 656 to 486 nm, for an Abbe number of 35.2, which doesn't count, since the crystal absorbs at or near those wavelengths.", "Sunlight (AM1.5G) offers 12.6 mA/cm² above the band gap of 2.09 eV, of which a film 500 nm thick on a mirror, with no reflection at its front, absorbs 9.4 by direct transitions. With only the radiative loss of a perfect absorber with that gap, a film's efficiency would be 15.5%.", "The order of its spins splits polarisations that the given structure makes alike, so the spread of the onsets is unsure, and the birefringence may owe something to that order.", "Spin–orbit coupling, which is left out, narrows the band gap by an estimated 0.18 eV, and may move the onsets by as much. The absorption at 589 nm could then be much stronger.", "The remaining notes are on the crystal's structure and ground state.", "In its magnetic order, a distortion shifts atoms by up to 0.02 Å, which is averaged out in the structure that is given.", "The ground state's band edges weren't searched for again with spin–orbit coupling, so its gap with that may be too wide."]}, "run_times": {"this_property": ["HSE06 single point with band energies (22 atoms, 8 k-points, bands at 5 k-points, spin-polarised): 2.2 min on 32 vCPUs (Intel Xeon).", "r²SCAN+U+rVV10 single point with independent-particle optics (22 atoms, 72 k-points, 332 bands, k·p interpolation between the k-points, spin-polarised): 11 min on 16 vCPUs (Intel Xeon).", "r²SCAN+U+rVV10 single point with independent-particle optics (22 atoms, 72 k-points, 1 k-point for the optics, 67 empty bands, spin-polarised): 5.7 min on 16 vCPUs (Intel Xeon).", "Together these used 5.6 vCPU-hours."]}}